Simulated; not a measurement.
{"formula": "Ti5WCo4", "space_group": "P4/mmm", "property": "relaxed structure and formation energy", "method": {"name": "r²SCAN", "program": "dft", "known_error": "On magnetic metals in our tests, it missed measured formation enthalpies by 0.08 eV per atom and volumes by 2% on average. Its competing phases and elements may have used any of our builds. Put on one zero, their energies agreed within 0.13 meV per atom in nine of ten, but about one magnetic run in fifty ended in another state."}, "notes": ["A learned potential took the relaxation's first steps, and DFT finished it. No distortion of lower symmetry was looked for, except any that an order of spins or orbitals brings, so the crystal may be unstable against one.", "The values with spin–orbit coupling rest on a further run, with no atom moved and the spins started along c. All the others leave it out.", "The hull is built from a list of measured and predicted phases of these elements, in the same method. Most of those were relaxed by a learned potential and then loosely by DFT, which in a few left the potential's cell as it was.", "In our tests the cohesive energies of 22 transition metals missed by 0.4 eV per atom on average, and a compound carries its elements' errors in proportion.", "The states at the Fermi level are averaged over about 0.1 eV.", "A label such as Ti1 counts that element's sites, in the structure's order.", "The formation energy is relative to ω-Ti (lower in r²SCAN than its usual form), bcc W and ferromagnetic fcc Co (lower in r²SCAN than its usual form).", "Our list of phases has no other structure of this formula, so none was compared.", "r²SCAN puts the magnetic metals Cr, Fe and Co too low in energy beside many of their compounds, so one that has been made can seem unstable, most of all where that element is among its competing phases. In our tests, the formation energies of CoSb, Co₂P, Zr₂Co, HfCo₂, FeGe, FeSi and Cr₃Si lay about 0.1 to 0.2 eV per atom above measured ones, but those of Pt's alloys with Cr or Fe (CrPt₃, FePt, FePt₃ and Fe₃Pt) lay about as far below.", "r²SCAN can give a metal moments that are too large, or that the real one lacks, and can choose the wrong order."], "caution": "Some of these results are doubtful; see the notes after them.", "structure": {"cell": {"a": 3.023, "c": 15.213}, "sites": [["Ti", "1a", 0, 0, 0], ["Ti", "2g", 0, 0, 0.1952], ["Ti", "2g", 0, 0, 0.3921], ["W", "1d", 0.5, 0.5, 0.5], ["Co", "2h", 0.5, 0.5, 0.0973], ["Co", "2h", 0.5, 0.5, 0.2906]], "relaxed_in": "r²SCAN", "before_relaxation": {"source": "a calculated one from the Alexandria database", "space_group": "P4/mmm", "cell": {"a": 3.047, "c": 14.789}, "sites": [["Ti", "1a", 0, 0, 0], ["Ti", "2g", 0, 0, 0.1938], ["Ti", "2g", 0, 0, 0.3913], ["W", "1d", 0.5, 0.5, 0.5], ["Co", "2h", 0.5, 0.5, 0.0962], ["Co", "2h", 0.5, 0.5, 0.2871]]}}, "values": {"formation_energy_eV_per_atom": -0.298, "energy_above_hull_meV_per_atom": 39, "cohesive_energy_eV_per_atom": 5.33, "band_gap_eV": 0.0, "states_at_fermi_level_per_eV_per_atom": 0.64, "unenhanced_sommerfeld_coefficient_mJ_per_K2_per_mol_of_atoms": 1.51, "density_g_per_cm3": 7.87, "volume_Å3_per_atom": 13.91, "magnetic_order": "ferromagnetic", "kind_of_order_is_decided_in_this_method": false, "net_moment_μB_per_formula_unit": 3.03, "formation_energy_with_spin_orbit_eV_per_atom": -0.296, "band_gap_with_spin_orbit_eV": 0.0, "states_at_fermi_level_with_spin_orbit_per_eV_per_atom": 0.65, "dimensions_of_bonding": 3, "is_polar": false, "nearest_neighbours_Å": {"Ti–Co": 2.58, "Ti–W": 2.7}, "neighbours": {"Ti1": "8 Co at 2.60 Å and 6 Ti (2 at 2.97 and 4 at 3.02 Å)", "Ti2": "8 Co (4 at 2.58 and 4 at 2.61 Å) and 6 Ti (1 at 2.97, 1 at 3.00 and 4 at 3.02 Å)", "Ti3": "4 Co at 2.64 Å, 4 W at 2.70 Å and 6 Ti (1 at 3.00, 4 at 3.02 and 1 at 3.28 Å)", "W": "8 Ti at 2.70 Å and 4 W at 3.02 Å", "Co1": "8 Ti (4 at 2.60 and 4 at 2.61 Å) and 6 Co (1 at 2.94, 1 at 2.96 and 4 at 3.02 Å)", "Co2": "8 Ti (4 at 2.58 and 4 at 2.64 Å) and 5 Co (1 at 2.94 and 4 at 3.02 Å)"}, "shortest_distances_of_other_pairs_Å": {"W–Co": 3.19}, "lowest_mixture_of_other_formulas": [{"formula": "TiCo", "space_group": "Pm-3m", "share_of_atoms": 0.8, "formation_energy_eV_per_atom": -0.408, "structure_is_from": "the Materials Project"}, {"formula": "TiW4", "space_group": "R-3m", "share_of_atoms": 0.125, "formation_energy_eV_per_atom": -0.085, "structure_is_from": "our own calculations"}, {"formula": "Ti", "share_of_atoms": 0.075}], "energy_above_that_mixture_meV_per_atom": 39}, "notes_on_the_results": {"notes": ["The magnetic order is undecided, since the lowest states are too close to rank with confidence."]}, "run_times": {"relaxation_and_ground_state": ["The learned potential PET-OMat, first guess at the structure, which DFT may not use (10 atoms): 8 s on 4 vCPUs (Intel Xeon).", "r²SCAN single point, 20 runs: from 16 s (10 atoms, 256 k-points, light settings) to 72 s (20 atoms, 128 k-points, spin-polarised, light settings) on 4 vCPUs (Intel Xeon), summing to 16 min.", "r²SCAN single point, 12 runs (spin-polarised): from 16 s (20 atoms, 128 k-points, light settings) to 38 s (40 atoms, 64 k-points, light settings) on 16 vCPUs, summing to 5.1 min.", "r²SCAN relaxation, 3 runs (spin-polarised): from 25 s (10 atoms, 288 k-points, 6 steps) to 65 s (20 atoms, 338 k-points, 5 steps) on 16 vCPUs (Intel Xeon), summing to 2.1 min.", "r²SCAN single point (10 atoms, 256 k-points, spin-polarised, light settings): 73 s on 4 vCPUs (Intel Xeon).", "r²SCAN single point with band energies (10 atoms, 676 k-points, bands at 162 k-points, spin-polarised): 20 s on 16 vCPUs (Intel Xeon).", "r²SCAN single point with density of states (10 atoms, 162 k-points, 1,296-point k-mesh for the density of states, spin-polarised): 15 s on 16 vCPUs (Intel Xeon).", "r²SCAN+SOC single point with density of states (10 atoms, 162 k-points, 1,296-point k-mesh for the density of states): 66 s on 16 vCPUs (Intel Xeon).", "Together these used 3.5 vCPU-hours."]}}